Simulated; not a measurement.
{"formula": "SrAu2SnSe4", "space_group": "I222", "property": "point defect", "of": {"defect": "Se vacancy"}, "method": {"name": "r²SCAN+rVV10 supercell at one k-point, searched from several starting structures in PBEsol, corrected for its size, and set against HSE06's band edges", "program": "VASP 6.6.1, with our DFT code for the band edges and the permittivity, and pydefect 0.10.1 for the correction", "known_error": "Seven anion vacancies' levels were 0.6 eV from measured ones on average; formation energies were 0.5 eV off for Schottky and Frenkel pairs, nearly all in halides, and a like calculation of neutral oxygen vacancies was 0.8 eV off."}, "notes": ["Charges from +2 to 0 were calculated, in a supercell of 48 atoms whose images lie 11.4 Å apart. There, at one mean-value k-point, away from Γ, VASP relaxed six defect structures with PBEsol, and then, with r²SCAN+rVV10, the best at each charge that the defect held. A relaxation stops, often at its first step in the second functional, once it is predicted to gain under 4 meV more in the first or 8 meV in the second, and that gain is counted. One that runs out of steps may have up to 50 meV left. The size correction (after Kumagai and Oba) uses a static permittivity of 9 to 20 by axis."], "caution": "Some of these results are doubtful; see the notes after them.", "structure": {"cell": {"a": 6.806, "b": 7.849, "c": 8.288}, "sites": [["Sr", "2a", 0, 0, 0], ["Au", "4h", 0.5, 0.3105, 0], ["Sn", "2d", 0, 0.5, 0], ["Se", "8k", 0.2136, 0.3077, 0.1776]], "relaxed_in": "r²SCAN+rVV10", "starting_structure": "a calculated one, made by putting other elements into a structure from the Materials Project or the Crystallography Open Database and relaxing it with the learned potential PET-OMat"}, "values": {"host_band_gap_eV": 1.31, "stable_charges": [0], "further_charges_may_be_stable": true, "transition_levels": [], "formation_energy_with_fermi_level_at_valence_band_top_eV": {"0": 1.12}, "formation_energy_with_fermi_level_in_mid_gap_eV": 1.12, "growth_for_these_energies": {"favours_the_defect": "most", "chemical_potentials_from_elements_at_0_K_eV": {"Se": -0.18}, "in_equilibrium_with": ["the phases into which the crystal would decompose, in its place", "elemental Au", "solid AuSe from the Materials Project"]}}, "ground_state": {"method": "r²SCAN+rVV10", "program": "our DFT code", "energy_above_hull_meV_per_atom": 54, "magnetic_order": "none"}, "notes_on_the_results": {"notes": ["Aligned by the mean electrostatic potential, HSE06's valence-band top lies 0.20 eV below r²SCAN+rVV10's, and its conduction-band bottom 0.21 eV above r²SCAN+rVV10's, whose gap is 0.90 eV with the supercell's settings. These values leave out spin–orbit coupling, which narrows the ground state's gap by 0.03 eV. Unless it is said below, a deep level stays put while those edges move, so its depth changes by that edge's shift.", "The defect is neutral at every Fermi level, with no level in the gap.", "At a charge of 0, its nearest Au (at first 2.44 Å away) moves about 0.55 Å inwards, and its nearest Sn (at first 2.56 Å away) moves about 0.3 Å inwards.", "These energies put the crystal 54 meV per atom above its competing phases of other formulas, so it is taken as level with them, which narrows the chemical potentials' range or fixes them.", "No run was made at a negative charge, since the search stops where PBEsol shows no level of the defect's own for more electrons, so such a state isn't ruled out.", "No growth is in equilibrium with so unstable a crystal. Its own atoms' chemical potentials are on average 0.05 eV higher than those that are used, and one element's may be many times that, which would shift the formation energies, but not the levels.", "The remaining notes are on the crystal's structure and ground state.", "At its size, the gap in r²SCAN+rVV10 is typically 20 to 40% too narrow, by our tests, and can be under half the real one."]}, "run_times": {"this_property": ["Our DFT code, r²SCAN single point, 2 runs (8 atoms): 11 s (45 k-points) and 18 s (192 k-points) on 4 vCPUs (AMD EPYC).", "Our DFT code, r²SCAN single point with band energies, 2 runs (8 atoms, 108 k-points): 18 s (bands at 8 k-points) and 38 s (bands at 95 k-points) on 4 vCPUs (AMD EPYC).", "Our DFT code, HSE06 single point with band energies (8 atoms, 4×4×4 k-mesh, bands at 1 k-point): 74 s on 16 vCPUs (Intel Xeon).", "Our DFT code, r²SCAN single point with band energies (8 atoms, 108 k-points, bands at 4 k-points): 7 s on 4 vCPUs (AMD EPYC).", "Our DFT code, r²SCAN DFPT Γ-point phonons, permittivity and Born charges with their ground state (8 atoms, 108 k-points, further k-points of its own for the field's response): 93 s on 16 vCPUs (Intel Xeon).", "Our DFT code, r²SCAN DFPT Γ-point phonons with their ground state (8 atoms, 384 k-points): 3.1 min on 16 vCPUs (Intel Xeon).", "pydefect, finite-size charge corrections, 3 runs: 2 s each on 4 vCPUs (AMD EPYC), summing to 6 s.", "Its runs, timed or not, include those on the perfect crystal, and any on an element, but not those behind its hull of competing phases."]}}